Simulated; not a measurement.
{"formula": "LaYSc2Se4", "space_group": "P2/m", "property": "Bader charges", "method": {"name": "r²SCAN, with Bader's analysis of the density", "program": "our DFT code", "known_error": "In our tests on over 100 crystals, our DFT code's and VASP's mean charges of an element differed by 0.01 e in the median, and by about 0.3 e at most, in perchlorates, where our DFT code's match a calculation with all the electrons."}, "notes": ["A Bader charge is not an oxidation state: in a salt it's usually smaller, and in an alloy it also counts how the atoms share the space.", "Our own script averages the atoms' charges, and gives any maximum of the density on a bond between two like atoms of a non-metal or metalloid to those atoms.", "Electrons between the atoms, as in an electride, count as an atom's unless the density has a maximum there."], "values": {"mean_charges_e": {"La": 1.46, "Y": 1.68, "Sc": 1.59, "Se": -1.58}, "mean_basin_volumes_Å3": {"La": 22.5, "Y": 16.7, "Sc": 11.9, "Se": 30.6}}, "structure": {"cell": {"a": 6.979, "b": 4.014, "c": 7.016, "beta": 109.24}, "sites": [["La", "1a", 0, 0, 0], ["Y", "1e", 0.5, 0.5, 0], ["Sc", "1f", 0, 0.5, 0.5], ["Sc", "1g", 0.5, 0, 0.5], ["Se", "2m", 0.2514, 0, 0.7286], ["Se", "2n", 0.2682, 0.5, 0.2779]], "relaxed_in": "r²SCAN", "starting_structure": "a calculated one from the Alexandria database"}, "ground_state": {"method": "r²SCAN", "program": "our DFT code", "energy_above_hull_meV_per_atom": 47, "magnetic_order": "none"}, "run_times": {"this_property": ["Our DFT code, r²SCAN single point with Bader charges (8 atoms, 432 k-points): 14 s on 16 vCPUs (Intel Xeon)."]}}